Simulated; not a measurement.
{"formula": "Ti6RuRh5", "space_group": "Immm", "property": "electric field gradients and quadrupole couplings", "method": {"name": "r²SCAN", "program": "dft", "known_error": "In our tests on 74 crystals, 83 quadrupole couplings of various elements lay typically 10% from the measured ones, and within 25% four times in five, though small ones can be far off."}, "notes": ["The gradients are for atoms at rest. Vzz is the tensor's principal value of largest size. A coupling is the size of eQVzz/h, for the isotope's tabulated quadrupole moment Q (Stone, IAEA, INDC(NDS)-0833, 2021). A site's number counts its element's sites in the structure's order."], "caution": "Some of these results are doubtful; see the notes after them.", "structure": {"cell": {"a": 4.392, "b": 6.011, "c": 13.377}, "sites": [["Ti", "4g", 0, 0.2529, 0], ["Ti", "8l", 0, 0.2463, 0.3369], ["Ru", "2b", 0, 0.5, 0.5], ["Rh", "2c", 0.5, 0.5, 0], ["Rh", "4i", 0, 0, 0.1631], ["Rh", "4j", 0.5, 0, 0.32]], "relaxed_in": "r²SCAN", "starting_structure": "a calculated one from the Alexandria database"}, "values": {"sites": {"Ti1": {"Vzz_1e21_V_per_m2": -0.7, "asymmetry": 0.21, "Vzz_axis": "along a", "isotope": "49Ti", "quadrupole_coupling_size_MHz": 4.2, "highest_NQR_line_MHz": 0.896}, "Ti2": {"Vzz_1e21_V_per_m2": -0.46, "asymmetry": 0.41, "Vzz_axis": "at 44° to its shortest bond (to Rh)", "isotope": "49Ti", "quadrupole_coupling_size_MHz": 2.76, "highest_NQR_line_MHz": 0.581}, "Ru": {"Vzz_1e21_V_per_m2": -2.47, "asymmetry": 0.22, "isotope": "101Ru", "quadrupole_coupling_size_MHz": 27.5, "highest_NQR_line_MHz": 8.16}, "Rh1": {"Vzz_1e21_V_per_m2": -5.37, "asymmetry": 0.42}, "Rh2": {"Vzz_1e21_V_per_m2": 0.89, "asymmetry": 0.38}, "Rh3": {"Vzz_1e21_V_per_m2": null}}}, "ground_state": {"method": "r²SCAN", "program": "dft", "energy_above_hull_meV_per_atom": 36, "magnetic_order": "none"}, "notes_on_the_results": {"notes": ["In 10²¹ V/m², Vzz comes out as −0.32 (asymmetry 0.13) at Rh3. That isn't given as a value, since it changes much with the k-points.", "At Ti2, a coarser mesh of k-points changes the gradient by 6%.", "At Ru, Rh1 and Rh2, a coarser mesh of k-points may change the gradient by up to a quarter, or by 0.04 × 10²¹ V/m² where it is small."]}, "run_times": {"this_property": ["r²SCAN single point with electric field gradients (12 atoms, 1,125 k-points): 33 s on 16 vCPUs (Intel Xeon).", "r²SCAN single point with electric field gradients (12 atoms, 480 k-points): 52 s on 4 vCPUs (Intel Xeon).", "Together these used 12 vCPU-minutes."]}}